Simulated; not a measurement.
{"formula": "MgCrP4O12", "space_group": "C2/c", "property": "band gap and magnetic moments under pressure", "method": {"name": "r²SCAN+U (U = 1 eV on Cr), from cells of slightly less and more volume with the shape and atoms relaxed, at 0 K", "program": "dft", "known_error": "In our tests of r²SCAN on nine mostly stiff crystals without moments, the gap's dE/d ln V was on average 1.0 eV from the measured one and its dE/dP 7 meV per GPa, though a soft crystal's error per GPa can be many times that, and those tests say nothing of a magnet's slopes."}, "notes": ["The remaining notes are on the crystal's structure and ground state.", "In our tests on oxides, the gap in r²SCAN with a U missed measured ones by 0.5 eV on average, and was about as often too wide as too narrow.", "r²SCAN+U can choose the wrong magnetic order, or give one to a crystal that really has none."], "caution": "Some of these results are doubtful; see the notes after them.", "values": {"gap_slope_with_pressure_meV_per_GPa": -2.7, "gap_slope_with_log_volume_eV": 0.18, "least_direct_gap_slope_with_log_volume_eV": -0.01, "log_moment_slope_with_log_volume": 0.02, "hydrostatic_bulk_modulus_GPa": 64.9}, "structure": {"cell": {"a": 12.267, "b": 8.253, "c": 9.935, "beta": 119.89}, "sites": [["Mg", "4e", 0, 0.5523, 0.25], ["Cr", "4c", 0.25, 0.25, 0], ["P", "8f", 0.0083, 0.2385, 0.475], ["P", "8f", 0.1972, 0.0056, 0.6903], ["O", "8f", 0.0332, 0.3803, 0.4053], ["O", "8f", 0.0321, 0.2605, 0.9067], ["O", "8f", 0.0918, 0.1242, 0.1628], ["O", "8f", 0.1312, 0.1259, 0.5463], ["O", "8f", 0.2008, 0.424, 0.8283], ["O", "8f", 0.2364, 0.0858, 0.84]], "relaxed_in": "r²SCAN+U (U = 1 eV on Cr)", "starting_structure": "a calculated one from the Materials Project"}, "ground_state": {"method": "r²SCAN+U", "program": "dft", "energy_above_hull_meV_per_atom": 35, "band_gap_eV": 1.75, "magnetic_order": "ferromagnetic", "kind_of_order_is_decided_in_this_method": false}, "notes_on_the_results": {"notes": ["With 2% less and more volume (steps of 0.02 in ln V), and the shape and atoms relaxed, in the same magnetic order, the pressure changes by +1.37 and −1.23 GPa, which is a bulk modulus of 64.9 GPa. Each 1% of volume changes a by 0.55%, b by 0.17% and c by 0.35%, and the angles too.", "The r²SCAN+U gap changes by −2 meV when squeezed and by +5 meV when stretched, so dE/d ln V is 0.18 eV and dE/dP is −2.7 meV per GPa. The two sides differ, so that slope is rough.", "The least direct gap changes by +3 meV when squeezed and by +2 meV when stretched, so its dE/d ln V is −0.01 eV and its dE/dP is 0.2 meV per GPa. The two sides differ, so that slope is rough.", "The integral of the spin density's size, which is 0.23 μB per atom, changes by −0.04% when squeezed and by +0.04% when stretched, so d ln m/d ln V is 0.02. The net moment doesn't change.", "A slope of under 1 eV in the volume is within the method's error, so even its sign is unsure.", "The remaining notes are on the crystal's structure and ground state.", "The magnetic order is undecided, since the lowest states are too close to rank with confidence."]}, "run_times": {"this_property": ["r²SCAN+U relaxation in a fixed cell, 7 runs (36 atoms, 100 k-points, spin-polarised): from 88 s (2 steps) to 2.2 min (7 steps) on 16 vCPUs (AMD EPYC), summing to 13 min.", "r²SCAN+U single point with band energies, 3 runs (36 atoms, 100 k-points, bands at 35 k-points, spin-polarised): 35 to 48 s each on 16 vCPUs (AMD EPYC), summing to 2.1 min.", "Together these used 4.0 vCPU-hours."]}}